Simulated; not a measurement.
{"formula": "Bi2TaO5F", "space_group": "Pca2_1", "property": "effective masses", "method": {"name": "r²SCAN without spin–orbit coupling or phonons, as the bare bands' conductivity masses, averaged over each edge's carriers at 300 K", "program": "The DFT code and BoltzTraP2 26.3.1", "known_error": "Without spin–orbit coupling, masses in compounds of Tl, Pb, Bi, Po or At can be far off, and in our tests on two lead chalcogenides were about four times the measured ones or more."}, "notes": ["A carrier's mass is the harmonic mean over directions.", "The distance to the next band is the least at one k-point, among the states within 0.1 eV of the edge.", "Spin–orbit coupling on its heavy atoms can change the masses markedly.", "Values are capped at 50 mₑ. A heavier mass is only rough, and the interpolation's noise can make it far too light.", "The remaining notes are on the crystal's structure and ground state.", "With spin–orbit coupling a gap in r²SCAN is usually too narrow, so it needn't be nearer the real one than the gap without."], "caution": "The crystal's structure or ground state is in some doubt; see the notes after the results.", "structure": {"cell": {"a": 5.419, "b": 16.656, "c": 5.422}, "sites": [["Bi", "4a", 0.0014, 0.0759, 0], ["Bi", "4a", 0.0253, 0.577, 0.4605], ["Ta", "4a", 0.0077, 0.7506, 0.006], ["O", "4a", 0.0737, 0.6408, 0.0214], ["O", "4a", 0.2186, 0.7833, 0.2896], ["O", "4a", 0.2207, 0.2487, 0.2289], ["O", "4a", 0.2402, 0.5007, 0.7285], ["O", "4a", 0.2487, 0.9964, 0.7543], ["F", "4a", 0.0479, 0.1203, 0.5054]], "relaxed_in": "r²SCAN", "starting_structure": "a guess, made by putting other elements into another crystal's structure, and relaxing or resizing it with learned potentials"}, "values": {"electron_mass_mₑ": 0.56, "electron_masses_by_direction_mₑ": {"along a": 0.32, "along c": 0.45, "along b": 23}, "electron_density_of_states_mass_mₑ": 1.0, "effective_density_of_conduction_states_at_300_K_per_cm3": 2.6e+19, "conduction_bottom_at": "Γ", "distance_to_the_next_conduction_band_eV": 0.02, "hole_mass_mₑ": 2.7, "hole_masses_by_direction_mₑ": {"along c": 1.6, "along a": 2.1, "along b": "over 50"}, "hole_density_of_states_mass_mₑ": 3.4, "effective_density_of_valence_states_at_300_K_per_cm3": 1.6e+20, "valence_top_at": "Γ", "distance_to_the_next_valence_band_eV": 0.01}, "ground_state": {"method": "r²SCAN", "program": "dft", "energy_above_hull_meV_per_atom": 0, "magnetic_order": "none"}, "notes_on_the_results": {"notes": ["Holes, whose edge lies at Γ: 1.56 mₑ along c, 2.14 along a and 250 along b, with a harmonic mean of 2.70. Their density-of-states mass, with all bands and valleys, is 3.41 mₑ. At the edge's own wavevector, the next band lies 0.03 eV lower. Among the states within 0.1 eV of the edge, that vertical distance falls to about 0.01 eV.", "The remaining notes are on the crystal's structure and ground state.", "The ground state's band edges weren't searched for again with spin–orbit coupling, so its gap with that may be too wide.", "Without spin–orbit coupling, a wide gap in r²SCAN of an oxide of Bi is typically within about 10% of the measured edge of absorption."]}, "run_times": {"this_property": ["r²SCAN single point with band energies, 6 runs (36 atoms, 18 k-points): from 23 s (bands at 33 k-points) to 3.4 min (bands at 320 k-points) on 16 vCPUs (AMD EPYC), summing to 11 min.", "r²SCAN single point with band energies (36 atoms, 18 k-points, bands at 1 k-point): 27 s on 4 vCPUs (AMD EPYC).", "BoltzTraP2, band interpolation and Boltzmann transport (36 atoms, 6 bands, 415 irreducible k-points): 8 s on 4 vCPUs (Intel Xeon).", "Together these used 2.9 vCPU-hours."]}}